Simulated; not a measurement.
{"formula": "TaGe", "space_group": "Immm", "property": "relaxed structure and formation energy", "method": {"name": "r²SCAN", "program": "dft", "known_error": "On alloys and other crystals with few anions or none in our tests, it missed measured formation enthalpies by 0.05 eV per atom and volumes by 1.5% on average. Its competing phases and elements may have used any of our builds. Put on one zero, their energies agreed within 0.13 meV per atom in nine of ten, but about one magnetic run in fifty ended in another state."}, "notes": ["A learned potential took the relaxation's first steps, and DFT finished it. No distortion of lower symmetry was looked for, except any that an order of spins or orbitals brings, so the crystal may be unstable against one.", "The values with spin–orbit coupling rest on a further run, with no atom moved. All the others leave it out.", "The hull is built from a list of measured and predicted phases of these elements, in the same method. Most of those were relaxed by a learned potential and then loosely by DFT, which in a few left the potential's cell as it was.", "In our tests the cohesive energies of 22 transition metals missed by 0.4 eV per atom on average, and a compound carries its elements' errors in proportion.", "The states at the Fermi level are averaged over about 0.1 eV.", "The formation energy is relative to bcc Ta and diamond Ge."], "values": {"formation_energy_eV_per_atom": -0.246, "energy_above_hull_meV_per_atom": 89, "cohesive_energy_eV_per_atom": 6.16, "band_gap_eV": 0.0, "states_at_fermi_level_per_eV_per_atom": 0.21, "unenhanced_sommerfeld_coefficient_mJ_per_K2_per_mol_of_atoms": 0.5, "density_g_per_cm3": 12.13, "volume_Å3_per_atom": 17.36, "magnetic_order": "none", "formation_energy_with_spin_orbit_eV_per_atom": -0.253, "band_gap_with_spin_orbit_eV": 0.0, "states_at_fermi_level_with_spin_orbit_per_eV_per_atom": 0.22, "dimensions_of_bonding": 3, "is_polar": false, "nearest_neighbours_Å": {"Ge–Ge": 2.45, "Ta–Ge": 2.67}, "neighbours": {"Ta": "6 Ge (4 at 2.67 and 2 at 2.69 Å) and 7 Ta (1 at 3.08, 4 at 3.21 and 2 at 3.42 Å)", "Ge": "2 Ge at 2.45 and 2.70 Å and 6 Ta (4 at 2.67 and 2 at 2.69 Å)"}, "lowest_mixture_of_other_formulas": [{"formula": "Ta5Ge3", "space_group": "I4/mcm", "share_of_atoms": 0.8, "formation_energy_eV_per_atom": -0.418, "structure_is_from": "our own calculations"}, {"formula": "Ge", "share_of_atoms": 0.2}], "energy_above_that_mixture_meV_per_atom": 89}, "structure": {"cell": {"a": 3.421, "b": 5.156, "c": 7.874}, "sites": [["Ta", "4i", 0, 0, 0.3043], ["Ge", "4g", 0, 0.2377, 0]], "relaxed_in": "r²SCAN", "before_relaxation": {"source": "a calculated one from the Alexandria database", "space_group": "Immm", "cell": {"a": 3.399, "b": 5.223, "c": 7.95}, "sites": [["Ta", "4i", 0, 0, 0.3031], ["Ge", "4g", 0, 0.2372, 0]]}}, "notes_on_the_results": {"notes": ["Another structure of this formula, one from Alexandria in space group P2_13, lies 71 meV per atom below the crystal. That structure has a formation energy of −0.316 eV per atom and 16.7 Å³ per atom, and is listed with 8 atoms in its primitive cell. On its own mesh of k-points, that structure's gap is zero in r²SCAN.", "No lower state came from starting with parallel spins.", "Its electrons could fill whole bands, but these overlap the next by at least 0.81 eV."]}, "run_times": {"relaxation_and_ground_state": ["The learned potential PET-MAD, first guess at the structure, which DFT may not use (4 atoms): 18 s on 4 vCPUs (AMD EPYC).", "r²SCAN single point, 4 runs (4 atoms): from 7 s (135 k-points, spin-polarised) to 11 s (576 k-points, spin-polarised, light settings) on 4 vCPUs (AMD EPYC), summing to 35 s.", "r²SCAN relaxation (4 atoms, 576 k-points, 7 steps): 15 s on 4 vCPUs (AMD EPYC).", "r²SCAN relaxation (4 atoms, 3,200 k-points, 6 steps): 12 s on 16 vCPUs (AMD EPYC).", "r²SCAN single point with band energies, 3 runs (4 atoms, 648 k-points): from 7 s (bands at 32 k-points) to 16 s (bands at 478 k-points) on 4 vCPUs (AMD EPYC), summing to 31 s.", "r²SCAN single point with band energies (4 atoms, 648 k-points, bands at 1,736 k-points): 12 s on 16 vCPUs (AMD EPYC).", "r²SCAN single point with density of states (4 atoms, 2,592 k-points): 11 s on 16 vCPUs (AMD EPYC).", "r²SCAN+SOC single point with density of states (4 atoms, 2,592 k-points): 24 s on 16 vCPUs (AMD EPYC).", "Together these used 22 vCPU-minutes."]}}